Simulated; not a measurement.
{"formula": "C14H26N4", "space_group": "P-1", "property": "orbital make-up of the electronic states", "method": {"name": "r²SCAN+rVV10, with Löwdin's projections of the states", "program": "our DFT code", "known_error": "In our tests on 61 crystals, our DFT code and VASP agreed within 0.05 eV on a centre and 1 point on a share nine times in ten, but another choice of orbitals often changes a share by 10 to 60% of itself, and typically moves a centre by 0.1 eV, or by 0.3 for an early metal's d and 0.7 for a metal's p."}, "notes": ["Our DFT code projects the states on free atoms' orbitals, made orthogonal by Löwdin's method, and our own script averages over energy, so counts and shares are approximate.", "A shell's centre is the mean energy of the middle 80% of its filled states, over all its element's atoms, and its marks are the means around their 10% and 90% points. Its count includes its share of the bonds, so a formally empty shell has one too.", "Energies are from the valence-band top, and states are counted down to −12 eV. A shell may have gaps between its marks, so its centre is a mean and needn't be a level. Weight in a distant band can pull a mark far out, and the centre too.", "The shares of the highest filled and the lowest empty state are means over any states that are degenerate with them. Those within 0.3 eV can differ, since a flatter band nearby can outweigh that state.", "The rest of the states lies in shells that aren't named, such as most elements' outer s, or in no orbital, as between the atoms.", "The remaining notes are on the crystal's structure and ground state.", "In a crystal of molecules, the gap in r²SCAN+rVV10 was typically 35 to 45% narrower than by G₀W₀ in our tests."], "caution": "Some of these results are doubtful; see the notes after them.", "values": {"filled_shells": {"C 2p": {"electrons_per_atom": 2.9, "centre_eV": -6.15, "lower_mark_eV": -9.5, "upper_mark_eV": -3.6}, "H 1s": {"electrons_per_atom": 0.7, "centre_eV": -6.21, "lower_mark_eV": -10.2, "upper_mark_eV": -3.6}, "N 2p": {"electrons_per_atom": 3.1, "centre_eV": -5.13, "lower_mark_eV": -9.7, "upper_mark_eV": -0.9}}, "shares_within_0.3_eV_of_the_valence_band_top_percent": {"N 2p": 64, "C 2p": 24, "H 1s": 9, "the rest": 3}, "shares_within_0.3_eV_of_the_conduction_band_bottom_percent": {"N 2p": 65, "C 2p": 24, "H 1s": 6, "the rest": 5}, "shares_of_the_highest_filled_state_percent": {"N 2p": 65, "C 2p": 23, "H 1s": 9, "the rest": 3}, "shares_of_the_lowest_empty_state_percent": {"N 2p": 61, "C 2p": 26, "H 1s": 8, "the rest": 6}}, "structure": {"cell": {"a": 4.707, "b": 6.045, "c": 12.365, "alpha": 84.11, "beta": 89.38, "gamma": 74.92}, "sites": [["C", "2i", 0.0374, 0.4154, 0.3626], ["C", "2i", 0.0847, 0.4948, 0.2441], ["C", "2i", 0.1255, 0.1488, 0.138], ["C", "2i", 0.2418, 0.1835, 0.405], ["C", "2i", 0.245, 0.986, 0.3369], ["C", "2i", 0.36, 0.0191, 0.2214], ["C", "2i", 0.3707, 0.5723, 0.9723], ["H", "2i", 0.0355, 0.9526, 0.8689], ["H", "2i", 0.0228, 0.9607, 0.3326], ["H", "2i", 0.0701, 0.5465, 0.4125], ["H", "2i", 0.0321, 0.3245, 0.7742], ["H", "2i", 0.1934, 0.5888, 0.6287], ["H", "2i", 0.1835, 0.1369, 0.4887], ["H", "2i", 0.2221, 0.1654, 0.0569], ["H", "2i", 0.3182, 0.4812, 0.2293], ["H", "2i", 0.276, 0.7399, 1.0013], ["H", "2i", 0.3835, 0.827, 0.3793], ["H", "2i", 0.4671, 0.2024, 0.4093], ["H", "2i", 0.4581, 0.852, 0.1919], ["H", "2i", 0.537, 0.1062, 0.2228], ["N", "2i", 0.0321, 0.6259, 0.8333], ["N", "2i", 0.2641, 0.4963, 0.8915]], "relaxed_in": "r²SCAN+rVV10", "starting_structure": "a measured one from the Crystallography Open Database"}, "ground_state": {"method": "r²SCAN+rVV10", "program": "our DFT code", "energy_above_hull_meV_per_atom": 160, "magnetic_order": "none"}, "notes_on_the_results": {"notes": ["What a shell has below the lowest energy that is counted, as in the 2s bands of N, O and F, is left out, so its count can be short. That limit may run through a band here, so the marks and centres of H 1s may depend on it.", "The remaining notes are on the crystal's structure and ground state.", "Its volume ends 6% smaller than in the measured structure from which it began. The calculation leaves out thermal and zero-point expansion."]}, "run_times": {"this_property": ["Our DFT code, r²SCAN+rVV10 single point with density of states (44 atoms, 90 k-points, 600-point k-mesh for the density of states): 58 s on 16 vCPUs (AMD EPYC)."]}}